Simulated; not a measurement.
{"series": "GaN with n Sc on cation sites, in a cell of 48 formula units, with the dopants filling adjacent basal planes in turn, stress-free", "what_changes": "the number n", "about": "These values are gathered from the members' own records, and the series may have further members that aren't given here. A pair of members is compared in the methods that have both. The methods disagree on it if two put it in opposite orders, each by more than any stated margin, and it's otherwise too close to tell if one is within that margin. Signs are counted likewise. A percentage is null where the mean size is within the margin. Agreement between methods doesn't show that they're right.", "quantities": [{"quantity": "the rock salt phase's energy over the wurtzite phase's, in meV per formula unit", "methods_and_checks": ["DFT, from structures that the learned potential PET-MAD proposed. Each semilocal functional has its own relaxations, and any other method is a single point on those of r²SCAN+rVV10. Rock salt's cations are always quasi-random. The nearest checks against measurements follow, for r²SCAN+rVV10. The dopant's share past which rock salt is lower than wurtzite, against where it first appears in films: 33% off on 4 values (mark 25%). This missed our marks. It's 49% against 35 to 40% in AlScN, 37% against 58% in ZnMgO, and 19% against 30% in AlCrN."], "members": [{"member": "n = 0 (Ga48N48)", "r²SCAN+rVV10": 891.3, "r²SCAN": 947.1, "PBEsol": 860.5, "LDA": 880.6, "HSE06": 955.1, "RPA@r²SCAN": 882.7}, {"member": "n = 8 (Ga40Sc8N48)", "r²SCAN+rVV10": 583.1, "r²SCAN": 639.8, "PBEsol": 559.5, "LDA": 563.1, "HSE06": 648.9}, {"member": "n = 12 (Ga36Sc12N48)", "r²SCAN+rVV10": 436.0, "r²SCAN": 493.4, "PBEsol": 419.8, "LDA": 415.8, "HSE06": 502.0}, {"member": "n = 16 (Ga32Sc16N48)", "r²SCAN+rVV10": 324.7, "r²SCAN": 382.1, "PBEsol": 311.5, "LDA": 301.1, "HSE06": 388.7}, {"member": "n = 20 (Ga28Sc20N48)", "r²SCAN+rVV10": 207.5, "r²SCAN": 265.3, "PBEsol": 198.9, "LDA": 181.7, "HSE06": 270.5}, {"member": "n = 24 (Ga24Sc24N48)", "r²SCAN+rVV10": 94.2, "r²SCAN": 152.3, "PBEsol": 91.6, "LDA": 68.1, "HSE06": 156.5}], "agreement": {"margin": 2.0, "all methods": {"on_each_member's_sign": {"agree": 6, "disagree": 0}, "on_each_pair's_order": {"agree": 15, "disagree": 0}}, "r²SCAN against r²SCAN+rVV10": {"on_each_member's_sign": {"agree": 6, "disagree": 0}, "on_each_pair's_order": {"agree": 15, "disagree": 0}, "mean_difference": 57.2, "mean_absolute_difference_as_percent_of_the_mean_size": 13.5, "mean_absolute_difference_in_changes_between_members_as_percent_of_their_mean_size": 0.3}, "PBEsol against r²SCAN+rVV10": {"on_each_member's_sign": {"agree": 6, "disagree": 0}, "on_each_pair's_order": {"agree": 15, "disagree": 0}, "mean_difference": -15.8, "mean_absolute_difference_as_percent_of_the_mean_size": 3.7, "mean_absolute_difference_in_changes_between_members_as_percent_of_their_mean_size": 3.6}, "LDA against r²SCAN+rVV10": {"on_each_member's_sign": {"agree": 6, "disagree": 0}, "on_each_pair's_order": {"agree": 15, "disagree": 0}, "mean_difference": -21.1, "mean_absolute_difference_as_percent_of_the_mean_size": 5.0, "mean_absolute_difference_in_changes_between_members_as_percent_of_their_mean_size": 1.9}, "HSE06 against r²SCAN+rVV10": {"on_each_member's_sign": {"agree": 6, "disagree": 0}, "on_each_pair's_order": {"agree": 15, "disagree": 0}, "mean_difference": 64.2, "mean_absolute_difference_as_percent_of_the_mean_size": 15.2, "mean_absolute_difference_in_changes_between_members_as_percent_of_their_mean_size": 0.5}}}, {"quantity": "the wurtzite phase's gap, in eV", "methods_and_checks": ["DFT, from structures that the learned potential PET-MAD proposed. Each semilocal functional has its own relaxations, and any other method is a single point on those of r²SCAN+rVV10. The gap counts a defect's level. The nearest checks against measurements follow. The HSE06 gap, against AlScN, AlBN, AlYN and ZnMgO films: 12% off on 13 values (mark 10%); the changes are 39% off; 7 of 8 go the right way. This missed our marks."], "members": [{"member": "n = 0 (Ga48N48)", "r²SCAN+rVV10": 2.37, "r²SCAN": 2.36, "PBEsol": 1.89, "LDA": 2.13, "HSE06": 3.26, "G₀W₀@r²SCAN": 3.6}, {"member": "n = 8 (Ga40Sc8N48)", "r²SCAN+rVV10": 2.56, "r²SCAN": 2.56, "PBEsol": 2.1, "LDA": 2.33, "HSE06": 3.4}, {"member": "n = 12 (Ga36Sc12N48)", "r²SCAN+rVV10": 2.57, "r²SCAN": 2.57, "PBEsol": 2.13, "LDA": 2.35, "HSE06": 3.39}, {"member": "n = 16 (Ga32Sc16N48)", "r²SCAN+rVV10": 2.81, "r²SCAN": 2.8, "PBEsol": 2.36, "LDA": 2.57, "HSE06": 3.61}, {"member": "n = 20 (Ga28Sc20N48)", "r²SCAN+rVV10": 2.86, "r²SCAN": 2.85, "PBEsol": 2.42, "LDA": 2.63, "HSE06": 3.65}, {"member": "n = 24 (Ga24Sc24N48)", "r²SCAN+rVV10": 2.83, "r²SCAN": 2.82, "PBEsol": 2.41, "LDA": 2.62, "HSE06": 3.59}], "agreement": {"margin": 0.03, "all methods": {"on_each_member's_sign": {"agree": 6, "disagree": 0}, "on_each_pair's_order": {"agree": 12, "disagree": 0, "too_close_to_tell": 3}}, "r²SCAN against r²SCAN+rVV10": {"on_each_member's_sign": {"agree": 6, "disagree": 0}, "on_each_pair's_order": {"agree": 12, "disagree": 0, "too_close_to_tell": 3}, "mean_difference": -0.00667, "mean_absolute_difference_as_percent_of_the_mean_size": 0.3, "mean_absolute_difference_in_changes_between_members_as_percent_of_their_mean_size": 2.3}, "PBEsol against r²SCAN+rVV10": {"on_each_member's_sign": {"agree": 6, "disagree": 0}, "on_each_pair's_order": {"agree": 12, "disagree": 0, "too_close_to_tell": 3}, "mean_difference": -0.448, "mean_absolute_difference_as_percent_of_the_mean_size": 16.8, "mean_absolute_difference_in_changes_between_members_as_percent_of_their_mean_size": 10.6}, "LDA against r²SCAN+rVV10": {"on_each_member's_sign": {"agree": 6, "disagree": 0}, "on_each_pair's_order": {"agree": 12, "disagree": 0, "too_close_to_tell": 3}, "mean_difference": -0.228, "mean_absolute_difference_as_percent_of_the_mean_size": 8.6, "mean_absolute_difference_in_changes_between_members_as_percent_of_their_mean_size": 6.0}, "HSE06 against r²SCAN+rVV10": {"on_each_member's_sign": {"agree": 6, "disagree": 0}, "on_each_pair's_order": {"agree": 12, "disagree": 0, "too_close_to_tell": 3}, "mean_difference": 0.817, "mean_absolute_difference_as_percent_of_the_mean_size": 30.6, "mean_absolute_difference_in_changes_between_members_as_percent_of_their_mean_size": 23.4}}}, {"quantity": "the barrier to uniform reversal by the layered hexagonal structure, in meV per formula unit", "methods_and_checks": ["DFT, from structures that the learned potential PET-MAD proposed. Each semilocal functional has its own relaxations, and any other method is a single point on those of r²SCAN+rVV10. A barrier is its top over the starting state, so it leaves out the larger climb from any lower structure on the way. Barriers have no measured values. The nearest checks against measurements follow, for r²SCAN+rVV10. The steepest slope of a uniform reversal's energy against its polarisation, in stress-free cells, against alloy films' coercive fields: 4.0 times as large on 9 values (mark 50%). This missed our marks. In clamped AlScN it's 6 times. Films switch by nuclei and moving walls. That slope's relative changes, against those of coercive fields: the changes are 39% off; 12 of 14 go the right way. This met our marks."], "members": [{"member": "n = 0 (Ga48N48)", "r²SCAN+rVV10": 490.2, "r²SCAN": 495.4, "PBEsol": 468.1, "LDA": 487.0, "HSE06": 489.7, "RPA@r²SCAN": 488.3}, {"member": "n = 8 (Ga40Sc8N48)", "r²SCAN+rVV10": 360.2, "r²SCAN": 370.7, "PBEsol": 340.9, "LDA": 350.7, "HSE06": 366.1}, {"member": "n = 12 (Ga36Sc12N48)", "r²SCAN+rVV10": 311.5, "r²SCAN": 324.2, "PBEsol": 292.6, "LDA": 299.2, "HSE06": 319.2}, {"member": "n = 16 (Ga32Sc16N48)", "r²SCAN+rVV10": 226.1, "r²SCAN": 239.4, "PBEsol": 209.7, "LDA": 210.8, "HSE06": 236.4}, {"member": "n = 20 (Ga28Sc20N48)", "r²SCAN+rVV10": 151.2, "r²SCAN": 164.1, "PBEsol": 138.5, "LDA": 135.7, "HSE06": 162.5}, {"member": "n = 24 (Ga24Sc24N48)", "r²SCAN+rVV10": 99.7, "r²SCAN": 111.7, "PBEsol": 87.9, "LDA": 82.5, "HSE06": 111.9}], "agreement": {"margin": 2.0, "all methods": {"on_each_member's_sign": {"agree": 6, "disagree": 0}, "on_each_pair's_order": {"agree": 15, "disagree": 0}}, "r²SCAN against r²SCAN+rVV10": {"on_each_member's_sign": {"agree": 6, "disagree": 0}, "on_each_pair's_order": {"agree": 15, "disagree": 0}, "mean_difference": 11.1, "mean_absolute_difference_as_percent_of_the_mean_size": 4.1, "mean_absolute_difference_in_changes_between_members_as_percent_of_their_mean_size": 1.8}, "PBEsol against r²SCAN+rVV10": {"on_each_member's_sign": {"agree": 6, "disagree": 0}, "on_each_pair's_order": {"agree": 15, "disagree": 0}, "mean_difference": -16.9, "mean_absolute_difference_as_percent_of_the_mean_size": 6.2, "mean_absolute_difference_in_changes_between_members_as_percent_of_their_mean_size": 2.8}, "LDA against r²SCAN+rVV10": {"on_each_member's_sign": {"agree": 6, "disagree": 0}, "on_each_pair's_order": {"agree": 15, "disagree": 0}, "mean_difference": -12.2, "mean_absolute_difference_as_percent_of_the_mean_size": 4.5, "mean_absolute_difference_in_changes_between_members_as_percent_of_their_mean_size": 3.4}, "HSE06 against r²SCAN+rVV10": {"on_each_member's_sign": {"agree": 6, "disagree": 0}, "on_each_pair's_order": {"agree": 15, "disagree": 0}, "mean_difference": 7.82, "mean_absolute_difference_as_percent_of_the_mean_size": 2.9, "mean_absolute_difference_in_changes_between_members_as_percent_of_their_mean_size": 3.1}}}, {"quantity": "the barrier on the lowest free path found, in meV per formula unit", "methods_and_checks": ["DFT, from structures that the learned potential PET-MAD proposed. Each semilocal functional has its own relaxations, and any other method is a single point on those of r²SCAN+rVV10. A barrier is its top over the starting state, so it leaves out the larger climb from any lower structure on the way. On a free path the rows of atoms needn't reverse in step, so its barrier depends on the cell's size. The main method is r²SCAN+rVV10. The other methods have only the saddle that is highest in the main one. Barriers have no measured values. The nearest checks against measurements follow, for r²SCAN+rVV10. The steepest slope of a uniform reversal's energy against its polarisation, in stress-free cells, against alloy films' coercive fields: 4.0 times as large on 9 values (mark 50%). This missed our marks. In clamped AlScN it's 6 times. Films switch by nuclei and moving walls. That slope's relative changes, against those of coercive fields: the changes are 39% off; 12 of 14 go the right way. This met our marks."], "members": [{"member": "n = 0 (Ga48N48)", "r²SCAN+rVV10": 126.2, "r²SCAN": 120.0, "PBEsol": 118.5, "LDA": 126.6, "HSE06": 116.4}, {"member": "n = 8 (Ga40Sc8N48)", "r²SCAN+rVV10": 98.2, "r²SCAN": 92.6, "PBEsol": 90.5, "LDA": 96.5, "HSE06": 89.2}, {"member": "n = 12 (Ga36Sc12N48)", "r²SCAN+rVV10": 86.9, "r²SCAN": 81.5, "PBEsol": 79.3, "LDA": 84.6, "HSE06": 78.4}, {"member": "n = 16 (Ga32Sc16N48)", "r²SCAN+rVV10": 78.3, "r²SCAN": 73.7, "PBEsol": 72.2, "LDA": 76.8, "HSE06": 70.5}, {"member": "n = 20 (Ga28Sc20N48)", "r²SCAN+rVV10": 72.8, "r²SCAN": 68.0, "PBEsol": 67.0, "LDA": 71.7, "HSE06": 64.8}, {"member": "n = 24 (Ga24Sc24N48)", "r²SCAN+rVV10": 77.1, "r²SCAN": 72.2, "PBEsol": 69.6, "LDA": 74.6, "HSE06": 69.4}], "agreement": {"margin": 2.0, "all methods": {"on_each_member's_sign": {"agree": 6, "disagree": 0}, "on_each_pair's_order": {"agree": 14, "disagree": 0, "too_close_to_tell": 1}}, "r²SCAN against r²SCAN+rVV10": {"on_each_member's_sign": {"agree": 6, "disagree": 0}, "on_each_pair's_order": {"agree": 14, "disagree": 0, "too_close_to_tell": 1}, "mean_difference": -5.25, "mean_absolute_difference_as_percent_of_the_mean_size": 5.8, "mean_absolute_difference_in_changes_between_members_as_percent_of_their_mean_size": 3.2}, "PBEsol against r²SCAN+rVV10": {"on_each_member's_sign": {"agree": 6, "disagree": 0}, "on_each_pair's_order": {"agree": 14, "disagree": 0, "too_close_to_tell": 1}, "mean_difference": -7.07, "mean_absolute_difference_as_percent_of_the_mean_size": 7.9, "mean_absolute_difference_in_changes_between_members_as_percent_of_their_mean_size": 4.2}, "LDA against r²SCAN+rVV10": {"on_each_member's_sign": {"agree": 6, "disagree": 0}, "on_each_pair's_order": {"agree": 14, "disagree": 0, "too_close_to_tell": 1}, "mean_difference": -1.45, "mean_absolute_difference_as_percent_of_the_mean_size": 1.8, "mean_absolute_difference_in_changes_between_members_as_percent_of_their_mean_size": 5.4}, "HSE06 against r²SCAN+rVV10": {"on_each_member's_sign": {"agree": 6, "disagree": 0}, "on_each_pair's_order": {"agree": 14, "disagree": 0, "too_close_to_tell": 1}, "mean_difference": -8.47, "mean_absolute_difference_as_percent_of_the_mean_size": 9.4, "mean_absolute_difference_in_changes_between_members_as_percent_of_their_mean_size": 4.3}}}, {"quantity": "the polarisation that reverses by the layered hexagonal structure, in μC/cm²", "methods_and_checks": ["DFT, from structures that the learned potential PET-MAD proposed. Each semilocal functional has its own relaxations, and any other method is a single point on those of r²SCAN+rVV10. The nearest checks against measurements follow, for r²SCAN+rVV10. The polarisation, against the remanent one of AlScN, AlBN, AlYN, AlGdN, GaScN and ZnMgO films: 7% off on 15 values (mark 10%); the changes are 37% off; 6 of 6 go the right way. This met our marks."], "members": [{"member": "n = 0 (Ga48N48)", "r²SCAN+rVV10": 134.2, "r²SCAN": 133.5, "PBEsol": 133.7, "LDA": 136.6}, {"member": "n = 8 (Ga40Sc8N48)", "r²SCAN+rVV10": 127.6, "r²SCAN": 127.1, "PBEsol": 127.4, "LDA": 130.0}, {"member": "n = 12 (Ga36Sc12N48)", "r²SCAN+rVV10": 124.1, "r²SCAN": 123.6, "PBEsol": 123.7, "LDA": 126.2}, {"member": "n = 16 (Ga32Sc16N48)", "r²SCAN+rVV10": 120.7, "r²SCAN": 120.3, "PBEsol": 120.5, "LDA": 122.9}, {"member": "n = 20 (Ga28Sc20N48)", "r²SCAN+rVV10": 117.7, "r²SCAN": 117.5, "PBEsol": 117.6, "LDA": 119.9}, {"member": "n = 24 (Ga24Sc24N48)", "r²SCAN+rVV10": 114.5, "r²SCAN": 114.3, "PBEsol": 114.3, "LDA": 116.5}], "agreement": {"margin": 0.3, "all methods": {"on_each_member's_sign": {"agree": 6, "disagree": 0}, "on_each_pair's_order": {"agree": 15, "disagree": 0}}, "r²SCAN against r²SCAN+rVV10": {"on_each_member's_sign": {"agree": 6, "disagree": 0}, "on_each_pair's_order": {"agree": 15, "disagree": 0}, "mean_difference": -0.417, "mean_absolute_difference_as_percent_of_the_mean_size": 0.3, "mean_absolute_difference_in_changes_between_members_as_percent_of_their_mean_size": 2.7}, "PBEsol against r²SCAN+rVV10": {"on_each_member's_sign": {"agree": 6, "disagree": 0}, "on_each_pair's_order": {"agree": 15, "disagree": 0}, "mean_difference": -0.267, "mean_absolute_difference_as_percent_of_the_mean_size": 0.2, "mean_absolute_difference_in_changes_between_members_as_percent_of_their_mean_size": 2.0}, "LDA against r²SCAN+rVV10": {"on_each_member's_sign": {"agree": 6, "disagree": 0}, "on_each_pair's_order": {"agree": 15, "disagree": 0}, "mean_difference": 2.22, "mean_absolute_difference_as_percent_of_the_mean_size": 1.8, "mean_absolute_difference_in_changes_between_members_as_percent_of_their_mean_size": 2.2}}}]}